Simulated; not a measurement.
{"formula": "NaGe2VO6", "space_group": "C2/c", "property": "magnetocrystalline anisotropy and orbital moments", "method": {"name": "r²SCAN with spin–orbit coupling, in the projected form, by second variation", "program": "dft", "known_error": "Our tests hardly cover such a crystal, and so don't give its error. r²SCAN has no unique form for spins that can tilt. On 60 random magnets with small cells, in the DFT code but with older PAW data and coarser k-meshes, the spin–orbit part in its multicollinear form, which we trust less, differed from the projected form's by a median of 21%, and had the other sign for 6. In the projected form, second variation came within 10% of self-consistent runs for 56 of the 58 of those that had both."}, "notes": ["Spin–orbit coupling is added to the collinear state by second variation. In r²SCAN the spin moments within atomic spheres are V ±1.50 μB. This calculation leaves out the U, so its moments and gap differ from the ground state's. Without spin–orbit coupling, and on a rough k-mesh, the gap is about 1.1 eV.", "The anisotropy is for 0 K, and includes the dipolar energy. We haven't tested the orbital moments against measurements.", "The remaining notes are on the crystal's structure and ground state.", "In our tests on oxides, the gap in r²SCAN with a U missed measured ones by 0.5 eV on average, and was about as often too wide as too narrow.", "r²SCAN+U can choose the wrong magnetic order, or give one to a crystal that really has none."], "caution": "Some of these results are doubtful; see the notes after them.", "values": {"anisotropy_constant_MJ_per_m3": 0.0002, "anisotropy_energy_meV_per_magnetic_atom": 0.0001, "hard_axis": "[0.37 0 1]", "direction_is_clear_of_the_known_error": false, "orbital_moments_μB": {"spins along [1 0 −0.89]": {"V": -0.039}, "spins along b": {"V": -0.039}}}, "structure": {"cell": {"a": 9.982, "b": 8.795, "c": 5.477, "beta": 105.53}, "sites": [["Na", "4e", 0, 0.1911, 0.25], ["Ge", "8f", 0.2119, 0.0965, 0.7672], ["V", "4e", 0, 0.5914, 0.25], ["O", "8f", 0.1069, 0.4147, 0.1357], ["O", "8f", 0.1352, 0.2704, 0.6731], ["O", "8f", 0.1403, 0.0231, 1.004]], "relaxed_in": "r²SCAN+U (U = 1 eV on V)", "starting_structure": "a measured one from the Crystallography Open Database"}, "ground_state": {"method": "r²SCAN+U", "program": "dft", "energy_above_hull_meV_per_atom": 0, "magnetic_order": "antiferromagnetic"}, "notes_on_the_results": {"notes": ["In the calculated order, spins are opposed in all of the V–V pairs at 3.18 Å. The real crystal's pattern can be another.", "These values may be far off, even in sign, since it is an insulator whose V has 2 of one spin's d orbitals, and none of the other's, over 80% full.", "The easiest direction comes out as [1 0 −0.89]. Spins along b cost 0.0001 meV per magnetic atom more, and along [0.37 0 1], the hardest, 0.1622. The barrier between the first two is K = 0.0002 MJ/m³, to within about 0.0013 from the k-points and their smearing. K is too near its error, so which direction is easier isn't settled.", "In meV per magnetic atom, the energy along b less that along [1 0 −0.89] is made of −0.0009 from spin–orbit coupling in second variation and +0.0010 from the dipolar fields between the atoms (without a sample's shape). Half the change in each element's spin–orbit energy is Na +0.0000, Ge −0.0036, V +0.0031, O −0.0004. That splits what two elements cause together equally between them, and would add up to the first part if second order were exact.", "Orbital moments are means over a site's atoms, projected on orthogonalised (Löwdin) atomic orbitals, in second variation, and positive where parallel to the atom's spin.", "The elements' parts nearly cancel, so second variation may be far off a self-consistent result.", "The dipolar part is summed over the spin density of the run without spin–orbit coupling. It leaves out each atom's field on itself, taking an atom to be all the points that lie nearest to it. With touching spheres as the atoms, it would be +0.0001 meV per magnetic atom, in place of +0.0010.", "In its projected form, r²SCAN sees the spin density only along the direction that is being tested, so a tilt of the spins away from that direction has no exchange field.", "The finest k-mesh has 432 points, with a smearing of 0.05 eV. The directions are compared by their free energies at that smearing. The PAW data and the cutoff, of 594 eV, are the defaults of the DFT code."]}, "run_times": {"this_property": ["r²SCAN single point (20 atoms, 54 k-points, spin-polarised): 30 s on 4 vCPUs (AMD EPYC).", "NumPy and SciPy, dipolar sum over the spin density: 9 s on 4 vCPUs (AMD EPYC).", "r²SCAN single point with force-theorem magnetic anisotropy, continued from the converged state (20 atoms, 54 k-points, 432-point k-mesh for the non-self-consistent bands, spin-polarised): 3.7 min on 4 vCPUs (AMD EPYC).", "Together these used 17 vCPU-minutes."]}}